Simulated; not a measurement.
{"formula": "HfIrPt2", "space_group": "P4/mmm", "property": "orbital make-up of the electronic states", "method": {"name": "r²SCAN, with Löwdin's projections of the states", "program": "our DFT code", "known_error": "In our tests on 61 crystals, our DFT code and VASP agreed within 0.05 eV on a centre and 1 point on a share nine times in ten, but another choice of orbitals often changes a share by 10 to 60% of itself, and typically moves a centre by 0.1 eV, or by 0.3 for an early metal's d and 0.7 for a metal's p."}, "notes": ["Our DFT code projects the states on free atoms' orbitals, made orthogonal by Löwdin's method, and our own script averages over energy, so counts and shares are approximate.", "A shell's centre is the mean energy of the middle 80% of its filled states, over all its element's atoms, and its marks are the means around their 10% and 90% points. Its count includes its share of the bonds, so a formally empty shell has one too.", "Energies are from the Fermi level, and states are counted down to −12 eV, or −17 for Hf 5d. A shell may have gaps between its marks, so its centre is a mean and needn't be a level. Weight in a distant band can pull a mark far out, and the centre too.", "Densities of states are of both spins, and are converged to about 5%, except beside narrow peaks and in dips. Those at the Fermi level are averaged over about 0.1 eV, so beside a steep edge they take in its tail.", "The rest of the states lies in shells that aren't named, such as most elements' outer s, or in no orbital, as between the atoms. Most metals' empty p shells aren't projected on, so their neighbours' counts and shares take in part of that weight.", "These states are calculated without spin–orbit coupling, which would split Hf 5d, Ir 5d and Pt 5d."], "values": {"filled_shells": {"Hf 5d": {"electrons_per_atom": 3.0, "centre_eV": -3.78, "lower_mark_eV": -6.5, "upper_mark_eV": -1.1}, "Ir 5d": {"electrons_per_atom": 8.0, "centre_eV": -2.91, "lower_mark_eV": -5.8, "upper_mark_eV": -0.9}, "Pt 5d": {"electrons_per_atom": 8.9, "centre_eV": -3.97, "lower_mark_eV": -6.1, "upper_mark_eV": -1.5}}, "states_at_the_fermi_level_per_eV_per_atom": 0.64, "mean_states_per_eV_per_atom_in_ranges_from_the_fermi_level": {"−1.5 to 0 eV": 0.72, "−0.3 to 0 eV": 0.58, "0 to 0.3 eV": 0.51, "0 to 1.5 eV": 0.2}, "shares_at_the_fermi_level_percent": {"Pt 5d": 55, "Ir 5d": 37, "Hf 5d": 4, "the rest": 5}, "states_at_the_fermi_level_per_eV_per_atom_of_its_element": {"Hf 5d": 0.1, "Ir 5d": 0.94, "Pt 5d": 0.7}}, "structure": {"cell": {"a": 3.951, "c": 4.04}, "sites": [["Hf", "1a", 0, 0, 0], ["Ir", "1c", 0.5, 0.5, 0], ["Pt", "2e", 0, 0.5, 0.5]], "relaxed_in": "r²SCAN", "starting_structure": "a calculated one from the Alexandria database"}, "ground_state": {"method": "r²SCAN", "program": "our DFT code", "energy_above_hull_meV_per_atom": 26, "magnetic_order": "none"}, "notes_on_the_results": {"notes": ["Within 1.5 eV of the Fermi level the density of states, per eV and atom and averaged over about 0.1 eV, is highest (0.98) at −1.05 eV. Within 1.5 eV of the Fermi level it is lowest (0.044) at +1.05 eV."]}, "run_times": {"this_property": ["Our DFT code, r²SCAN single point with density of states (4 atoms, 9×9×9 k-mesh, 4,624-point k-mesh for the density of states): 26 s on 4 vCPUs (AMD EPYC)."]}}